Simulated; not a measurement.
{"material": "SnS on GeS", "family": "stacked monolayers of unlike semiconductors", "design": {"first": "GeS", "second": "SnS"}, "what": "The band offsets of one monolayer on another. The barrier for an electron is the second sheet's conduction edge less the first's, and for a hole the first's valence edge less the second's. Where a sheet's two faces are of different elements, the one named last faces the other sheet. A polar sheet's free structure may be given either way up. No sheet's stability was tested. Structures are Cartesian, in Å.", "method": "Each free sheet is relaxed in r²SCAN+rVV10 within its structure type, after a rough relaxation in PBEsol. Its band edges against the vacuum are HSE06's, with r²SCAN's shift by spin–orbit coupling. A slightly strained common cell, relaxed in r²SCAN+rVV10, adds the dipole that joining makes. It stands for a twisted or incommensurate stack, on which the spacing and binding depend. The sheets' mixing of states and screening of each other are left out, as are excitons, and an alloy is one ordered cell. All is in VASP, without spin polarisation.", "check_against_measurements": {"summary": "No barrier for electrons was scored against a measurement in this family. Five between dichalcogenides of Mo, W or Pt were missed by 0.07 eV on average (Baranowski 2017, Li 2021, Catanzaro 2023, Zhao 2024, Zhang 2025). The one that was found for another sheet, from MoS₂ into BN, is converted from two measurements for holes that disagree (Xing 2020, Huberich 2026), and the calculation is 1.3 eV under their mean. The barrier for holes failed its check, mostly through doubtful measurements that it missed by up to 2.8 eV, as from WSe₂ into SnS₂ (Zribi 2019). It was 0.4 to 0.5 eV too small into BN from three dichalcogenides (Ulstrup 2019, Sushko 2020, Magorrian 2022), and 0.4 too large from MoSe₂ into PbI₂ (Xiao 2020). From WS₂ into GaS it is 0.97 eV, against 0.58 for stoichiometric GaS and 0.92 for a sulphur-poor film (Lu 2021). The least change below is a guess from those misses. No binding energy was checked.", "properties": {"barrier for electrons": {"bar": "unchecked", "least_change_taken_as_resolved": "0.6 eV"}}, "failed": {"barrier for holes": "an error in a change of 1.12 eV, against a bar of 0.35 and 1.07 for predicting no change, mostly through three doubtful measurements among nine"}}, "caution": "Some of these results are doubtful; see the notes after them.", "first": {"name": "GeS", "formula": "GeS", "structure_type": "puckered, like black phosphorus", "edges_against_the_facing_vacuum_eV": {"r2SCAN": {"valence": -5.31, "conduction": -3.317}, "HSE06": {"valence": -5.547, "conduction": -3.118}, "HSE06_with_spin_orbit_shift": {"valence": -5.545, "conduction": -3.165}}, "edges_in_this_cell's_zone": ["Γ", "0.68 Å⁻¹ from Γ"], "gap_eV": 2.38, "least_direct_gap_eV": 2.438, "vacuum_rise_from_far_to_facing_side_eV": 0.0, "before_relaxing": {"symbols": ["Ge", "S", "Ge", "S"], "cell": [[3.7125, 0.0, 0.0], [0.0, 4.095, 0.0], [0.0, 0.0, 16.385]], "positions": [[0.0, 0.1638, 9.385], [1.85625, 1.8837, 9.385], [1.85625, 2.2113, 7.0], [0.0, -0.1638, 7.0]]}, "relaxed": {"symbols": ["Ge", "S", "Ge", "S"], "cell": [[3.533215, 0.0, 0.0], [0.0, 4.599905, 0.0], [0.0, 0.0, 16.607049]], "positions": [[3.533215, 0.345989, 9.607049], [1.766607, 1.953964, 9.303468], [1.766607, 2.645942, 7.0], [-0.0, 4.253916, 7.303581]]}}, "second": {"name": "SnS", "formula": "SnS", "structure_type": "puckered, like black phosphorus", "edges_against_the_facing_vacuum_eV": {"r2SCAN": {"valence": -4.925, "conduction": -3.03}, "HSE06": {"valence": -5.128, "conduction": -2.912}, "HSE06_with_spin_orbit_shift": {"valence": -5.123, "conduction": -2.997}}, "edges_in_this_cell's_zone": ["0.56 Å⁻¹ from Γ", "0.66 Å⁻¹ from Γ"], "gap_eV": 2.126, "least_direct_gap_eV": 2.324, "vacuum_rise_from_far_to_facing_side_eV": -0.0, "before_relaxing": {"symbols": ["Sn", "S", "Sn", "S"], "cell": [[4.026, 0.0, 0.0], [0.0, 4.4408, 0.0], [0.0, 0.0, 16.5864]], "positions": [[0.0, 0.177632, 9.5864], [2.013, 2.042768, 9.5864], [2.013, 2.398032, 7.0], [0.0, -0.177632, 7.0]]}, "relaxed": {"symbols": ["Sn", "S", "Sn", "S"], "cell": [[3.966142, 0.0, 0.0], [0.0, 4.347258, 0.0], [0.0, 0.0, 16.953471]], "positions": [[0.0, 0.215361, 9.953471], [1.983071, 1.958268, 9.53263], [1.983071, 2.38899, 7.0], [0.0, 4.131897, 7.420841]]}}, "alignment": "type II, with electrons in GeS and holes in SnS, 2.03 eV apart", "barriers_from_first_into_second_eV": {"electron": 0.092, "hole": -0.346}, "stack": {"principal_strains": [[0.021, 0.0093], [-0.009, -0.0198]], "spacing_A": 3.182, "rigid_binding_meV_per_A2": 20.52, "rise_of_second_sheet_by_the_dipole_eV": -0.076, "before_relaxing": {"symbols": ["Ge", "S", "Ge", "S", "Ge", "S", "Ge", "S", "Ge", "S", "Ge", "S", "Ge", "S", "Ge", "S", "Ge", "S", "Ge", "S", "Ge", "S", "Ge", "S", "Sn", "S", "Sn", "S", "Sn", "S", "Sn", "S", "Sn", "S", "Sn", "S", "Sn", "S", "Sn", "S", "Sn", "S", "Sn", "S", "Sn", "S", "Sn", "S"], "cell": [[9.379803, 0.0, 0.0], [-4.608428, 10.713359, 0.0], [0.0, 0.0, 23.79952]], "positions": [[0.379916, 3.57112, 9.607049], [2.032929, 5.35668, 9.303468], [2.738446, 5.35668, 7.0], [4.391458, 7.142239, 7.303581], [5.069817, 3.57112, 9.607049], [6.722831, 5.35668, 9.303468], [-1.951455, 5.35668, 7.0], [-0.298443, 7.142239, 7.303581], [0.352758, 0.0, 9.607049], [2.005772, 1.78556, 9.303468], [2.711288, 1.78556, 7.0], [4.364301, 3.57112, 7.303581], [5.04266, 0.0, 9.607049], [6.695673, 1.78556, 9.303468], [7.40119, 1.78556, 7.0], [-0.325601, 3.57112, 7.303581], [5.096975, 7.142239, 9.607049], [-2.629814, 8.9278, 9.303468], [-1.924298, 8.9278, 7.0], [4.337143, 0.0, 7.303581], [0.407074, 7.142239, 9.607049], [2.060087, 8.9278, 9.303468], [2.765604, 8.9278, 7.0], [9.027044, 0.0, 7.303581], [-0.210816, 9.009343, 13.846049], [0.555411, 6.507915, 14.26689], [0.941291, 6.331004, 16.79952], [3.297976, 7.400695, 16.378679], [3.683856, 7.223783, 13.846049], [4.450083, 4.722355, 14.26689], [4.835963, 4.545444, 16.79952], [7.192648, 5.615135, 16.378679], [-1.801274, 5.438224, 13.846049], [8.344755, 2.936795, 14.26689], [-0.649167, 2.759884, 16.79952], [1.707518, 3.829575, 16.378679], [2.093398, 3.652664, 13.846049], [2.859625, 1.151236, 14.26689], [3.245505, 0.974324, 16.79952], [5.60219, 2.044016, 16.378679], [5.98807, 1.867104, 13.846049], [2.145869, 10.079035, 14.26689], [2.531749, 9.902123, 16.79952], [9.496863, 0.258456, 16.378679], [-4.105488, 10.794903, 13.846049], [6.040541, 8.293475, 14.26689], [-2.953381, 8.116563, 16.79952], [-0.596696, 9.186255, 16.378679]]}, "relaxed": {"symbols": ["Ge", "S", "Ge", "S", "Ge", "S", "Ge", "S", "Ge", "S", "Ge", "S", "Ge", "S", "Ge", "S", "Ge", "S", "Ge", "S", "Ge", "S", "Ge", "S", "Sn", "S", "Sn", "S", "Sn", "S", "Sn", "S", "Sn", "S", "Sn", "S", "Sn", "S", "Sn", "S", "Sn", "S", "Sn", "S", "Sn", "S", "Sn", "S"], "cell": [[9.379803, 0.0, 0.0], [-4.608428, 10.713359, 0.0], [0.0, 0.0, 22.780466]], "positions": [[0.400056, 3.585027, 9.649059], [2.030834, 5.361844, 9.334346], [2.751538, 5.366915, 7.03272], [4.374097, 7.144472, 7.323007], [5.075466, 3.560437, 9.61679], [6.704911, 5.336447, 9.291859], [-1.928455, 5.352131, 7.003328], [-0.315272, 7.134845, 7.31517], [-4.2693, 10.711326, 9.555851], [1.980651, 1.774628, 9.342358], [2.710317, 1.787635, 7.035109], [4.334747, 3.56024, 7.319146], [5.063287, 0.022335, 9.62106], [6.701117, 1.783076, 9.303676], [7.411363, 1.801428, 7.0], [-0.340877, 3.567278, 7.320379], [5.13949, 7.144298, 9.603276], [-2.630184, 8.928564, 9.336409], [-1.907337, 8.929607, 7.034341], [-0.293289, 10.710624, 7.323778], [0.418957, 7.149919, 9.612201], [2.041497, 8.927231, 9.336473], [2.768377, 8.927949, 7.02088], [4.389565, 10.706052, 7.229002], [-0.247723, 9.006701, 12.768021], [0.591288, 6.492358, 13.226786], [0.926172, 6.330382, 15.778412], [3.325001, 7.406533, 15.349905], [3.628705, 7.236635, 12.767234], [4.471597, 4.73257, 13.210032], [4.810406, 4.556007, 15.772743], [-2.160698, 5.609032, 15.347837], [-1.820311, 5.439146, 12.791775], [-1.007579, 2.923014, 13.226427], [-0.675871, 2.769633, 15.780466], [1.733105, 3.821033, 15.316369], [2.085023, 3.646388, 12.770441], [2.910367, 1.142006, 13.224276], [3.226185, 0.974159, 15.777433], [5.628165, 2.054668, 15.346892], [5.961207, 1.869648, 12.798749], [2.18089, 10.086875, 13.20898], [2.497508, 9.897305, 15.773832], [0.147604, 0.252322, 15.394872], [0.483356, 0.096705, 12.853818], [-3.321307, 8.290018, 13.210099], [-2.98171, 8.11332, 15.767793], [-0.569158, 9.179854, 15.323355]]}}, "notes_on_the_results": {"warnings": ["One barrier is too near zero for this method to settle the type of alignment."]}, "run_times": ["r²SCAN+rVV10 relaxation of a free sheet in VASP, on 9×8 k-points (4 atoms): 2,018 s on 16 vCPUs (AMD EPYC).", "r²SCAN and HSE06 bands of a free sheet in VASP, on 14×10 k-points (4 atoms): 404 s on 16 vCPUs (AMD EPYC).", "r²SCAN bands of a free sheet with spin–orbit coupling in VASP, on 42×30 k-points (4 atoms): 2,866 s on 16 vCPUs (AMD EPYC).", "r²SCAN+rVV10 relaxation of a free sheet in VASP, on 8×8 k-points (4 atoms): 1,563 s on 16 vCPUs (AMD EPYC).", "r²SCAN and HSE06 bands of a free sheet in VASP, on 12×12 k-points (4 atoms): 526 s on 16 vCPUs (AMD EPYC).", "r²SCAN bands of a free sheet with spin–orbit coupling in VASP, on 36×36 k-points (4 atoms): 2,094 s on 16 vCPUs (AMD EPYC).", "r²SCAN+rVV10 search for the stack's spacing in VASP, on 3×2 k-points (48 atoms): 4,069 s on 16 vCPUs (AMD EPYC).", "r²SCAN+rVV10 relaxation of the stack in VASP, on 3×2 k-points, 2 runs (48 atoms): 748 to 2,398 s each on 16 vCPUs (AMD EPYC).", "r²SCAN+rVV10 energy and dipole of the stack in VASP, on 3×2 k-points (48 atoms): 456 s on 16 vCPUs (AMD EPYC).", "r²SCAN+rVV10 energy and dipole of the stack's lower sheet in VASP, on 3×2 k-points (24 atoms): 364 s on 16 vCPUs (AMD EPYC).", "r²SCAN+rVV10 energy and dipole of the stack's upper sheet in VASP, on 3×2 k-points (24 atoms): 454 s on 16 vCPUs (AMD EPYC)."]}